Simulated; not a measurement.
{"formula": "Ag2HgSiSe2S2", "space_group": "Fmm2", "property": "lattice thermal conductivity", "of": {"temperature_K": 300}, "method": {"name": "the phonons' Boltzmann equation with three-phonon, four-phonon and isotope scattering, and wave-like tunnelling between branches, on forces from r²SCAN", "program": "The DFT code, phono3py 4.13 and FourPhonon 1.3, with our own scripts for the force constants", "known_error": "In our tests near 300 K, some in PBEsol, crystals that were too anharmonic for this method or had imaginary modes came out at 0.3 to 4 times the measured value."}, "notes": ["Se and S are ordered here on sites with like surroundings, over which a real sample may mix them at random. The conductivity is the ordered model's. Scattering by disorder is left out, so the disordered alloy's may be several times lower, above all where it mixes unlike masses.", "Wavevectors q are in the reciprocal axes of the conventional cell.", "The values leave out spin–orbit coupling.", "The remaining notes are on the crystal's structure and ground state.", "r²SCAN puts Cu's and Ag's filled d levels too high, so such a compound's gap is typically 0.6 to 1.1 eV too narrow, and can close."], "caution": "Some of these results are doubtful; see the notes after them.", "structure": {"cell": {"a": 8.013, "b": 8.198, "c": 11.757}, "sites": [["Ag", "8b", 0.25, 0.25, 0], ["Hg", "4a", 0, 0, 0.2456], ["Si", "4a", 0, 0, 0.7285], ["Se", "8c", 0, 0.2166, 0.8525], ["S", "8d", 0.2166, 0, 0.6229]], "relaxed_in": "r²SCAN", "starting_structure": "a calculated one from the Open Quantum Materials Database"}, "values": {"conductivity_W_per_m_K": null}, "ground_state": {"method": "r²SCAN", "program": "dft", "energy_above_hull_meV_per_atom": 41, "magnetic_order": "none"}, "notes_on_the_results": {"notes": ["The conductivity isn't settled, since at 300 K the calculated widths of its phonons are on average 12.5% of their frequencies, and we trust this perturbation theory only up to 8%. Without four-phonon scattering, whose calculated rates are unsure once they are so high, the mean width would be 7.7%. The fitted force constants give no imaginary phonon.", "The solution itself came to 0.33 W/(m K), as a mean over directions. That and the figures below may be far off, and count as no values. In our tests, crystals that were too anharmonic mostly came out at 0.4 to 0.9 times their measured conductivities, but CuI at 4 times. The force constants were fitted to the forces in 178 randomly displaced supercells, with Born charges found by perturbation theory with r²SCAN.", "By direction, the solution came to 0.32 W/(m K) along a, 0.38 along b and 0.29 along c.", "The heat capacity is 1.58 MJ/(m³ K). In displacements as large as classical thermal motion's, the cubic forces are 23% of the harmonic ones. The strongest bonds set that figure, which says little of a loosely held atom. Over all the modes, most of which carry little heat, the phonons' widths are on average 12.5% of their frequencies, and would be 7.7% without four-phonon scattering. Four-phonon collisions make 43% of the scattering of those that carry the heat.", "Half of the heat is carried by phonons below 28 cm⁻¹, and nine tenths below 186, in a spectrum that reaches 510 and whose widest gap runs from 391 to 461. Half is carried by free paths of over 1.6 nm, in modes that hold 1.9% of the heat capacity. Half is carried by phonons that are faster than 1.1 km/s, and half by those that live longer than 1.6 ps. These medians follow whichever modes still carry the heat, so more scattering can raise them.", "By frequency, in steps of 50 cm⁻¹ from zero, the shares of the heat are 66, 16, 4, 5, 3, 1 and 0%, with 5% above 350. By branch, counted from the lowest at each wavevector, the first 6 carry 13, 12, 11, 16, 10 and 7%, and the other 18 together 32%.", "These are the 8 modes with the largest shares of the heat on this mesh of 1,260 wavevectors, each with its number of equivalent wavevectors, its frequency, speed and lifetime, and their joint share: branch 4 at q = (0, 0, 1/5), ×2, 19 cm⁻¹, 3.1 km/s, 18 ps, 6.6%; branch 1 at q = (1/9, 0, 0), ×2, 6 cm⁻¹, 1.2 km/s, 90 ps, 4.1%; branch 5 at q = (1/9, 0, 1/5), ×4, 26 cm⁻¹, 3.0 km/s, 4.7 ps, 2.6%; branch 4 at q = (1/9, 1/7, 0), ×4, 26 cm⁻¹, 3.3 km/s, 3.6 ps, 2.5%; branch 4 at q = (0, 1/7, 0), ×2, 23 cm⁻¹, 3.7 km/s, 4.0 ps, 2.2%; branch 2 at q = (1/9, 0, 0), ×2, 10 cm⁻¹, 2.2 km/s, 13 ps, 1.8%; branch 3 at q = (1/9, 2/7, 1/5), ×8, 20 cm⁻¹, 1.3 km/s, 8.5 ps, 1.3%; branch 5 at q = (1/9, 1/7, 1/5), ×8, 33 cm⁻¹, 2.6 km/s, 1.8 ps, 1.3%. The modes nearest Γ also stand for the longer waves that the mesh misses, so their shares, and those of the lowest frequencies, depend on the mesh. The four-phonon rates are sampled at random, so the lifetime and share of a mode that is scattered mostly that way can be far off.", "It would be 70% higher without four-phonon scattering, 1% higher with one isotope of each element, and the same by relaxation times, which treat every collision as resisting the flow. Tunnelling between modes gives 47% of it, or 0.15 W/(m K), which is left out of the shares of the heat above. Our own correction for the longest sound waves, which phono3py's mesh samples poorly, gives 6% of the conductivity. In grains of 100 nm, whose walls scatter every phonon, it is 0.31 W/(m K), or 94% as much. That includes 0.15 W/(m K) of tunnelling, which was calculated again with the walls' scattering added to the modes' widths. Of the heat in those grains, tunnelling aside, half is carried below 33 cm⁻¹ and nine tenths below 231, and the lowest three branches carry 34%. With tunnelling, the conductivity within such a grain is 0.30 W/(m K) along a, 0.38 along b and 0.26 along c. Tunnelling isn't calculated again for the mean values without four-phonon scattering and with one isotope of each element, but is held at 0.15 W/(m K).", "By the fitted force constants, the lowest optical mode at Γ is 12 cm⁻¹, moving the atoms mostly along a, with 56% of its kinetic energy on Hg and 31% on Ag; and the lowest mode of the waves that double the cell, at the zone-boundary point q = (0, 0, 1), is 14 cm⁻¹, moving the atoms mostly along a, with 75% of its kinetic energy on Hg and 16% on Ag. Under 40 cm⁻¹ the fit can be off by tens of cm⁻¹, and can hide a weak instability. A mode can be low because its atoms are heavy, so these shares needn't show which atom is held most loosely.", "At 300 K its phonons are strongly damped. Heat then also shifts their frequencies, which is left out, and can change the value by a third or more.", "In its harmonic spectrum, by frozen waves, a mode at Γ or on the zone's boundary is too soft, beside the calculation's noise, to be sure of its frequency or that it's real."]}, "run_times": {"this_property": ["Drawing of randomly displaced supercells: 2 s on 4 vCPUs (Intel Xeon).", "r²SCAN single point, 182 runs: from 14 s (24 atoms, 32 k-points) to 72 s (32 atoms, 40 k-points) on 16 vCPUs, summing to 88 min.", "r²SCAN DFPT permittivity and Born charges with their ground state (8 atoms, 200 k-points, further k-points of its own for the field's response): 72 s on 16 vCPUs (AMD EPYC).", "phono3py and FourPhonon, phonon Boltzmann transport with three-phonon scattering and randomly sampled four-phonon processes, after a fit of force constants to given forces (8 atoms, 1,260 three-phonon q-points): 2.6 min on 16 vCPUs (AMD EPYC).", "Together these used 24 vCPU-hours."]}}